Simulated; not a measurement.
{"material": "amorphous Zr₅₀Ti₃₉Nb₁₁ oxide", "nominal_atomic_percent": {"Nb": 3.6, "O": 67.27, "Ti": 12.77, "Zr": 16.37}, "how_its_cells_were_made": "The learned potential PET-MAD-S 1.6 cooled 6 melts of about 101 atoms (starting temperature 3400 to 3800 K) at 75 to 84 K/ps, with its pressure corrected to DFT's, to 45% of their starting temperature, and then to 300 K in a few ps. VASP, in r²SCAN+rVV10 without spin, then relaxed each glass's atoms and volume at 0 K. Springs kept the hot anions from pairing. So fast a quench leaves more disorder than a real glass has, and the composition may really crystallise or unmix.", "cell": "Number 2 of 6. One cell's values scatter about the glass's.", "atoms_in_the_cell": {"Nb": 4, "O": 70, "Ti": 13, "Zr": 17}, "structure": {"method": "A learned potential's quench, last relaxed in r²SCAN+rVV10 by our DFT code.", "cubic_cell_side_angstrom": 10.697, "positions_angstrom": {"Nb": [[8.92, 2.67, 10.36], [9.3, 2.38, 3.43], [3.14, 7.56, 2.66], [9.27, 1.43, 6.54]], "O": [[6.02, 2.71, 4.25], [1.61, 3.75, 6.69], [7.32, 6.76, 4.89], [10.55, 10.63, 3.58], [2.01, 5.03, 10.17], [5.09, 4.09, 1.58], [2.74, 2.97, 8.99], [7.28, 8.73, 7.45], [9.35, 0.9, 0.42], [8.09, 1.0, 2.57], [1.75, 9.11, 6.49], [2.18, 6.55, 5.82], [4.16, 7.94, 4.3], [0.03, 2.94, 2.43], [7.26, 1.53, 10.16], [5.03, 2.79, 8.02], [1.96, 7.97, 9.07], [6.96, 9.48, 3.54], [0.7, 9.43, 1.35], [8.67, 9.37, 1.47], [9.86, 2.91, 7.8], [7.49, 2.92, 6.74], [5.73, 0.48, 8.33], [8.23, 0.73, 7.89], [8.28, 1.2, 4.92], [6.44, 5.28, 7.25], [2.32, 3.09, 4.13], [3.52, 5.5, 7.6], [5.11, 7.23, 9.22], [8.75, 9.31, 5.2], [4.26, 10.05, 10.17], [10.49, 2.42, 5.04], [7.46, 3.7, 9.18], [7.68, 6.18, 2.32], [6.66, 5.72, 0.2], [7.24, 9.4, 9.91], [1.59, 6.93, 1.69], [1.81, 0.22, 9.06], [10.31, 7.0, 5.43], [9.65, 7.43, 10.69], [3.83, 9.9, 7.57], [5.97, 0.02, 1.49], [10.2, 8.5, 7.43], [9.75, 8.05, 3.23], [8.07, 6.41, 8.96], [4.57, 6.99, 1.57], [8.79, 4.99, 5.83], [2.1, 0.76, 1.43], [2.99, 5.67, 3.47], [4.16, 1.83, 10.65], [2.68, 3.63, 1.64], [3.06, 1.73, 6.69], [1.71, 8.67, 3.86], [4.4, 4.15, 5.61], [5.53, 5.29, 3.83], [8.45, 3.56, 1.14], [9.76, 4.51, 9.83], [4.39, 1.47, 2.77], [4.61, 4.84, 9.83], [2.34, 0.4, 4.55], [10.34, 9.72, 9.52], [0.29, 4.96, 4.27], [0.04, 0.29, 6.53], [3.39, 9.45, 2.16], [0.02, 5.49, 7.74], [5.35, 10.42, 5.19], [0.27, 2.39, 10.14], [10.13, 5.76, 1.97], [4.98, 7.93, 6.53], [8.32, 3.92, 3.74]], "Ti": [[1.64, 10.36, 2.91], [3.58, 3.55, 7.18], [4.13, 0.22, 1.06], [6.77, 1.99, 8.3], [6.13, 5.65, 9.07], [1.07, 9.31, 8.24], [8.74, 9.84, 3.24], [1.66, 2.06, 5.38], [7.59, 10.63, 0.55], [3.6, 3.6, 0.08], [5.9, 5.73, 1.97], [0.7, 5.59, 5.99], [10.54, 7.85, 1.54]], "Zr": [[0.6, 0.42, 0.0], [8.69, 4.72, 7.77], [3.74, 1.0, 8.67], [0.86, 3.83, 8.79], [6.81, 8.58, 5.41], [8.65, 5.67, 0.45], [4.1, 6.25, 5.57], [4.25, 3.48, 3.37], [3.16, 6.43, 9.32], [0.05, 8.97, 5.33], [1.23, 4.76, 2.53], [3.53, 9.58, 5.58], [5.53, 9.12, 8.46], [9.1, 6.08, 3.96], [6.81, 4.31, 5.33], [8.82, 8.43, 8.88], [6.12, 0.78, 3.59]]}}, "density": {"method": "The volume that VASP's r²SCAN+rVV10 gave after the learned potential's quench.", "known_error": "It was 4% from the measured density (root mean square) in 45 oxide glasses and dense films.", "g_per_cm3": 4.97}, "thermal_conductivity": {"method": "Calculated by the harmonic theory of Allen and Feldman, in r²SCAN+rVV10 without spin, by our plane-wave PAW DFT code. That relaxed the cell's atoms again at its volume, to 0.003 eV/Å, and found its force constants by perturbation theory, at 500 eV and Γ. They were interpolated to 4×4×4 wavevectors, with the long-ranged forces of the Born charges. A mode's diffusivity sums its couplings to the others by the heat flux, and we gave that sum's delta function a Gaussian's standard deviation of 1.1 meV, which is four spacings of the lower half of the modes. The modes have Bose–Einstein statistics, and the structure is frozen at every temperature. Anharmonicity, the long free paths of sound waves, any electrons' heat and a film's interfaces are left out.", "known_error": "It usually reads low, and it failed its check on films. For about 55 bulk oxide glasses at room temperature, it gave a median 0.8 of the measured value, and 0.65 to 1.1 for eight in ten. About a quarter of those were measured as diffusivities, which we multiplied by our own heat capacities. For 19 oxide and nitride films the median was 0.8 too, but that range was 0.5 to 1.6, and it predicted the changes between one laboratory's films no better than assuming none. In–Zn and In–Ga–Zn oxides read 0.45 to 0.75, and no oxide of Hf or Zr could be checked. Other temperatures are nearly unchecked, and the cold values can be much lower still, as Si₃N₄'s was at 100 K.", "at_300_k_w_per_m_k": 1.11, "along_x_y_and_z_at_300_k_w_per_m_k": [1.18, 1.03, 1.11], "by_temperature_w_per_m_k": {"100 K": 0.501, "150 K": 0.733, "200 K": 0.902, "250 K": 1.02, "300 K": 1.11, "400 K": 1.22, "500 K": 1.28, "600 K": 1.31}}, "dielectric_response": {"method": "Perturbation theory in r²SCAN+rVV10 by our DFT code, on a shifted 2×2×2 mesh, with the ions' part from the harmonic modes at Γ. One soft mode can dominate that part in a cell.", "known_error": "These weren't themselves checked against measurements. In 356 oxide cells both constants were a median 2% above those of a method in VASP, whose static constant erred by about 25% against measured oxides. That one was 1.6 to 1.8 times too high for five of nine films with much La or Zr, and only 0.4 to 0.6 of the four highest measured constants, those of Nb₂O₅, SrTa₂O₆, LaLuO₃ and a bismuth borate.", "electronic_dielectric_constant": 5.21, "static_dielectric_constant": 32.5, "mean_born_charges_e": {"Nb": 5.7, "O": -2.61, "Ti": 5.25, "Zr": 5.41}}, "run_times": ["r²SCAN+rVV10 relaxation, perturbation theory with a field and Allen–Feldman sums in our DFT code (104 atoms): 595 s on 16 vCPUs (AMD EPYC)."]}